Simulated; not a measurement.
{"formula": "Sc6CoGa5", "space_group": "Cmmm", "property": "electric field gradients and quadrupole couplings", "method": {"name": "r²SCAN", "program": "dft", "known_error": "In our tests on 74 crystals, none a known magnet or with a U, 83 quadrupole couplings lay typically 10% from the measured ones, but small ones can be far off, and in four salts with nearly degenerate d orbitals Fe's Mössbauer splittings were mostly 1.6 to 3 times too large."}, "notes": ["The gradients are for atoms at rest. Vzz is the tensor's principal value of largest size. A coupling is the size of eQVzz/h, for the isotope's tabulated quadrupole moment Q (Stone, IAEA, INDC(NDS)-0833, 2021). A site's number counts its element's sites in the structure's order.", "The gradients are those of the magnetic state, whose order, uneven filling of the orbitals or slight distortion can give a site a gradient or an asymmetry that the structure's symmetry forbids. Where it makes a site's atoms differ, the largest is given. An NQR line leaves out the hyperfine field of that order, which would split it.", "The remaining notes are on the crystal's structure and ground state.", "r²SCAN puts the magnetic metals Cr, Fe and Co too low in energy beside many of their compounds, so one that has been made can seem unstable, most of all where that element is among its competing phases.", "r²SCAN can give a metal moments that are too large, or that the real one lacks, and can choose the wrong order."], "caution": "Some of these results are doubtful; see the notes after them.", "structure": {"cell": {"a": 4.683, "b": 14.07, "c": 6.636}, "sites": [["Sc", "4k", 0, 0, 0.2473], ["Sc", "8n", 0, 0.3356, 0.2448], ["Co", "2b", 0.5, 0, 0], ["Ga", "2c", 0.5, 0, 0.5], ["Ga", "4i", 0, 0.1611, 0], ["Ga", "4j", 0, 0.1684, 0.5]], "relaxed_in": "r²SCAN", "starting_structure": "a calculated one from the Alexandria database"}, "values": {"sites": {"Sc1": {"Vzz_1e21_V_per_m2": -1.0, "asymmetry": 0.54, "isotope": "45Sc", "quadrupole_coupling_size_MHz": 5.32, "highest_NQR_line_MHz": 1.11}, "Sc2": {"Vzz_1e21_V_per_m2": -0.88, "asymmetry": 0.19, "isotope": "45Sc", "quadrupole_coupling_size_MHz": 4.71, "highest_NQR_line_MHz": 1.0}, "Co": {"Vzz_1e21_V_per_m2": -0.32, "asymmetry": 0.13, "isotope": "59Co", "quadrupole_coupling_size_MHz": 3.27, "highest_NQR_line_MHz": 0.7}, "Ga1": {"Vzz_1e21_V_per_m2": -3.11, "asymmetry": 0.07, "Vzz_axis": "along c", "isotope": "69Ga", "quadrupole_coupling_size_MHz": 12.9, "highest_NQR_line_MHz": 6.44}, "Ga2": {"Vzz_1e21_V_per_m2": 2.61, "asymmetry": 0.51, "Vzz_axis": "along c", "isotope": "69Ga", "quadrupole_coupling_size_MHz": 10.8, "highest_NQR_line_MHz": 5.63}, "Ga3": {"Vzz_1e21_V_per_m2": -0.6, "asymmetry": 0.18, "Vzz_axis": "along c", "isotope": "69Ga", "quadrupole_coupling_size_MHz": 2.46, "highest_NQR_line_MHz": 1.24}}}, "ground_state": {"method": "r²SCAN", "program": "dft", "energy_above_hull_meV_per_atom": 19, "magnetic_order": "ferromagnetic", "kind_of_order_is_decided_in_this_method": false}, "notes_on_the_results": {"notes": ["At Ga3, a coarser mesh of k-points changes the gradient by 6%.", "By Löwdin's projections, Ga1's p orbital along the axis of Vzz holds 1.02 electrons, and the two across it 0.83 each on average; Ga2's p orbital along the axis of Vzz holds 0.82 electrons, and the two across it 0.94 each on average; Ga3's p orbital along the axis of Vzz holds 0.85 electrons, and the two across it 0.84 each on average. These counts move charge from anions to cations, so they compare only between sites with like neighbours, and to about 0.03 electron. In our tests an imbalance of under 0.2 electron followed the gradient poorly.", "At Sc1, Sc2 and Co, a coarser mesh of k-points may change the gradient by up to a quarter, or by 0.04 × 10²¹ V/m² where it is small.", "The remaining notes are on the crystal's structure and ground state.", "The magnetic order is undecided, since the lowest states are too close to rank with confidence."]}, "run_times": {"this_property": ["r²SCAN single point with electric field gradients, 2 runs (12 atoms, spin-polarised): 35 s (432 k-points) and 67 s (900 k-points) on 16 vCPUs (AMD EPYC).", "r²SCAN single point (12 atoms, 480 k-points, spin-polarised): 49 s on 16 vCPUs (AMD EPYC).", "Together these used 40 vCPU-minutes."]}}